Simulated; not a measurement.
{"series": "Responses to fields and strains: ZrO2 with n Al on cation sites and n Ta on cation sites, in a cell of 32 formula units, stress-free", "what_changes": "the number n", "about": "These values are gathered from the members' own records, and the series may have further members that aren't given here. A pair of members is compared in the methods that have both. The methods disagree on it if two put it in opposite orders, each by more than any stated margin, and it's otherwise too close to tell if one is within that margin. Signs are counted likewise. A percentage is null where the mean size is within the margin. Agreement between methods doesn't show that they're right.", "quantities": [{"quantity": "the polar phase's mean static permittivity", "methods_and_checks": ["DFT, for one domain at 0 K, from structures that the learned potential PET-MAD proposed. Each functional has its own relaxations. Against measurements, the static permittivity of stress-free cells in r²SCAN+rVV10 had errors of −31 to +145% (8 values) in HfO2 and its alloys and −11 to +27% (6 values) in ZrO2 and its alloys."], "members": [{"member": "n = 0 (Zr32O64)", "r²SCAN+rVV10": 25.0, "r²SCAN": 25.8, "PBEsol": 26.4, "LDA": 24.5, "HSE06": 24.8}, {"member": "n = 1 (Zr30AlTaO64)", "r²SCAN+rVV10": 25.5, "r²SCAN": 26.6, "PBEsol": 26.8, "LDA": 24.9, "HSE06": 25.5}, {"member": "n = 2 (Zr28Al2Ta2O64)", "r²SCAN+rVV10": 26.0, "r²SCAN": 27.4, "PBEsol": 27.0, "LDA": 25.1, "HSE06": 26.6}, {"member": "n = 4 (Zr24Al4Ta4O64)", "r²SCAN+rVV10": 26.6, "r²SCAN": 29.5, "PBEsol": 27.3, "LDA": 26.3}], "agreement": {"margin": 0.3, "all methods": {"on_each_member's_sign": {"agree": 4, "disagree": 0}, "on_each_pair's_order": {"agree": 4, "disagree": 0, "too_close_to_tell": 2}}, "r²SCAN against r²SCAN+rVV10": {"on_each_member's_sign": {"agree": 4, "disagree": 0}, "on_each_pair's_order": {"agree": 6, "disagree": 0}, "mean_difference": 1.55, "mean_absolute_difference_as_percent_of_the_mean_size": 6.0, "mean_absolute_difference_in_changes_between_members_as_percent_of_their_mean_size": 124.5}, "PBEsol against r²SCAN+rVV10": {"on_each_member's_sign": {"agree": 4, "disagree": 0}, "on_each_pair's_order": {"agree": 4, "disagree": 0, "too_close_to_tell": 2}, "mean_difference": 1.1, "mean_absolute_difference_as_percent_of_the_mean_size": 4.3, "mean_absolute_difference_in_changes_between_members_as_percent_of_their_mean_size": 45.3}, "LDA against r²SCAN+rVV10": {"on_each_member's_sign": {"agree": 4, "disagree": 0}, "on_each_pair's_order": {"agree": 5, "disagree": 0, "too_close_to_tell": 1}, "mean_difference": -0.575, "mean_absolute_difference_as_percent_of_the_mean_size": 2.2, "mean_absolute_difference_in_changes_between_members_as_percent_of_their_mean_size": 35.8}, "HSE06 against r²SCAN+rVV10": {"on_each_member's_sign": {"agree": 3, "disagree": 0}, "on_each_pair's_order": {"agree": 3, "disagree": 0}, "mean_difference": 0.133, "mean_absolute_difference_as_percent_of_the_mean_size": 1.0, "mean_absolute_difference_in_changes_between_members_as_percent_of_their_mean_size": 80.0}}}, {"quantity": "the polar phase's e33, in C/m²", "methods_and_checks": ["DFT, for one domain at 0 K, from structures that the learned potential PET-MAD proposed. Each functional has its own relaxations. Signs are for an axis along the polarisation, as counted from the fluorite structure. This quantity wasn't checked against measurements in HfO2 or ZrO2."], "members": [{"member": "n = 0 (Zr32O64)", "r²SCAN+rVV10": -1.66, "r²SCAN": -1.48, "PBEsol": -1.56, "LDA": -1.78, "HSE06": -1.41}, {"member": "n = 1 (Zr30AlTaO64)", "r²SCAN+rVV10": -1.78, "r²SCAN": -1.64, "PBEsol": -1.66, "LDA": -1.85, "HSE06": -1.57}, {"member": "n = 2 (Zr28Al2Ta2O64)", "r²SCAN+rVV10": -1.88, "r²SCAN": -1.88, "PBEsol": -1.74, "LDA": -1.89, "HSE06": -1.89}, {"member": "n = 4 (Zr24Al4Ta4O64)", "r²SCAN+rVV10": -1.84, "r²SCAN": -2.15, "PBEsol": -1.8, "LDA": -1.58}], "agreement": {"margin": 0.015, "all methods": {"on_each_member's_sign": {"agree": 4, "disagree": 0}, "on_each_pair's_order": {"agree": 3, "disagree": 3}}, "r²SCAN against r²SCAN+rVV10": {"on_each_member's_sign": {"agree": 4, "disagree": 0}, "on_each_pair's_order": {"agree": 5, "disagree": 1}, "mean_difference": 0.0025, "mean_absolute_difference_as_percent_of_the_mean_size": 8.8, "mean_absolute_difference_in_changes_between_members_as_percent_of_their_mean_size": 223.6}, "PBEsol against r²SCAN+rVV10": {"on_each_member's_sign": {"agree": 4, "disagree": 0}, "on_each_pair's_order": {"agree": 5, "disagree": 1}, "mean_difference": 0.1, "mean_absolute_difference_as_percent_of_the_mean_size": 5.6, "mean_absolute_difference_in_changes_between_members_as_percent_of_their_mean_size": 44.4}, "LDA against r²SCAN+rVV10": {"on_each_member's_sign": {"agree": 4, "disagree": 0}, "on_each_pair's_order": {"agree": 4, "disagree": 2}, "mean_difference": 0.015, "mean_absolute_difference_as_percent_of_the_mean_size": 6.4, "mean_absolute_difference_in_changes_between_members_as_percent_of_their_mean_size": 166.7}, "HSE06 against r²SCAN+rVV10": {"on_each_member's_sign": {"agree": 3, "disagree": 0}, "on_each_pair's_order": {"agree": 3, "disagree": 0}, "mean_difference": 0.15, "mean_absolute_difference_as_percent_of_the_mean_size": 8.8, "mean_absolute_difference_in_changes_between_members_as_percent_of_their_mean_size": 118.2}}}, {"quantity": "the polar phase's d33 with its plane clamped, in pm/V", "methods_and_checks": ["DFT, for one domain at 0 K, from structures that the learned potential PET-MAD proposed. Each functional has its own relaxations. Signs are for an axis along the polarisation, as counted from the fluorite structure. This quantity wasn't checked against measurements in HfO2 or ZrO2."], "members": [{"member": "n = 0 (Zr32O64)", "r²SCAN+rVV10": -4.43, "r²SCAN": -3.9, "PBEsol": -4.29, "LDA": -4.76, "HSE06": -3.56}, {"member": "n = 1 (Zr30AlTaO64)", "r²SCAN+rVV10": -4.72, "r²SCAN": -4.31, "PBEsol": -4.55, "LDA": -4.94, "HSE06": -3.97}, {"member": "n = 2 (Zr28Al2Ta2O64)", "r²SCAN+rVV10": -4.98, "r²SCAN": -5.07, "PBEsol": -4.76, "LDA": -4.98, "HSE06": -5.04}, {"member": "n = 4 (Zr24Al4Ta4O64)", "note": "Its own record lists a doubt. The polar phase's softest strain has a modulus of 45 GPa in r²SCAN+rVV10, 30 GPa in r²SCAN, 41 GPa in PBEsol and 59 GPa in LDA, so the constants d that involve it are uncertain.", "r²SCAN+rVV10": -5.39, "r²SCAN": -6.3, "PBEsol": -5.74, "LDA": -4.08}], "agreement": {"margin": 0.05, "all methods": {"on_each_member's_sign": {"agree": 4, "disagree": 0}, "on_each_pair's_order": {"agree": 2, "disagree": 3, "too_close_to_tell": 1}}, "r²SCAN against r²SCAN+rVV10": {"on_each_member's_sign": {"agree": 4, "disagree": 0}, "on_each_pair's_order": {"agree": 6, "disagree": 0}, "mean_difference": -0.015, "mean_absolute_difference_as_percent_of_the_mean_size": 9.9, "mean_absolute_difference_in_changes_between_members_as_percent_of_their_mean_size": 153.5}, "PBEsol against r²SCAN+rVV10": {"on_each_member's_sign": {"agree": 4, "disagree": 0}, "on_each_pair's_order": {"agree": 6, "disagree": 0}, "mean_difference": 0.045, "mean_absolute_difference_as_percent_of_the_mean_size": 4.5, "mean_absolute_difference_in_changes_between_members_as_percent_of_their_mean_size": 55.4}, "LDA against r²SCAN+rVV10": {"on_each_member's_sign": {"agree": 4, "disagree": 0}, "on_each_pair's_order": {"agree": 2, "disagree": 3, "too_close_to_tell": 1}, "mean_difference": 0.19, "mean_absolute_difference_as_percent_of_the_mean_size": 9.5, "mean_absolute_difference_in_changes_between_members_as_percent_of_their_mean_size": 163.7}, "HSE06 against r²SCAN+rVV10": {"on_each_member's_sign": {"agree": 3, "disagree": 0}, "on_each_pair's_order": {"agree": 3, "disagree": 0}, "mean_difference": 0.52, "mean_absolute_difference_as_percent_of_the_mean_size": 11.9, "mean_absolute_difference_in_changes_between_members_as_percent_of_their_mean_size": 169.1}}}, {"quantity": "the tetragonal phase's mean static permittivity", "methods_and_checks": ["DFT, for one domain at 0 K, from structures that the learned potential PET-MAD proposed. Each functional has its own relaxations. Against measurements, the static permittivity of stress-free cells in r²SCAN+rVV10 had errors of −31 to +145% (8 values) in HfO2 and its alloys and −11 to +27% (6 values) in ZrO2 and its alloys."], "members": [{"member": "n = 0 (Zr32O64)", "r²SCAN+rVV10": 48.7, "r²SCAN": 56.8, "PBEsol": 51.5, "LDA": 40.2, "HSE06": 52.3}, {"member": "n = 1 (Zr30AlTaO64)", "r²SCAN+rVV10": 53.9, "r²SCAN": 62.7, "PBEsol": 57.5, "LDA": 46.3, "HSE06": 56.3}, {"member": "n = 2 (Zr28Al2Ta2O64)", "note": "In r²SCAN+rVV10, r²SCAN, PBEsol and HSE06 the tetragonal cell has distorted with the cell's own period, and only 39 to 75% of the Hf and Zr that could have eight bonds keep them. That can halve its permittivity. The other methods are in a less distorted form. In r²SCAN+rVV10 the tetragonal cell would deform if it were wholly free, so its permittivity is only that of a held cell. The other methods weren't tested for that.", "PBEsol": 99.0, "LDA": 45.5, "HSE06": 27.9}, {"member": "n = 4 (Zr24Al4Ta4O64)", "note": "In every method the tetragonal cell has distorted with the cell's own period, and only 50 to 67% of the Hf and Zr that could have eight bonds keep them. That can halve its permittivity. In r²SCAN+rVV10 the tetragonal cell would deform if it were wholly free, so its permittivity is only that of a held cell. The other methods weren't tested for that.", "LDA": 41.2}]}, {"quantity": "the monoclinic phase's mean static permittivity", "methods_and_checks": ["DFT, for one domain at 0 K, from structures that the learned potential PET-MAD proposed. Each functional has its own relaxations. Against measurements, the static permittivity of stress-free cells in r²SCAN+rVV10 had errors of −31 to +145% (8 values) in HfO2 and its alloys and −11 to +27% (6 values) in ZrO2 and its alloys."], "members": [{"member": "n = 0 (Zr32O64)", "r²SCAN+rVV10": 19.8, "r²SCAN": 20.1, "PBEsol": 20.6, "LDA": 19.5, "HSE06": 19.2}, {"member": "n = 1 (Zr30AlTaO64)", "r²SCAN+rVV10": 20.0, "r²SCAN": 20.3, "PBEsol": 20.8, "LDA": 19.7, "HSE06": 19.6}, {"member": "n = 2 (Zr28Al2Ta2O64)", "r²SCAN+rVV10": 19.9, "r²SCAN": 20.3, "PBEsol": 20.8, "LDA": 19.7, "HSE06": 19.5}, {"member": "n = 4 (Zr24Al4Ta4O64)", "r²SCAN+rVV10": 20.3, "r²SCAN": 21.0, "PBEsol": 21.1, "LDA": 19.9, "HSE06": 20.0}], "agreement": {"margin": 0.2, "all methods": {"on_each_member's_sign": {"agree": 4, "disagree": 0}, "on_each_pair's_order": {"agree": 1, "disagree": 0, "too_close_to_tell": 5}}, "r²SCAN against r²SCAN+rVV10": {"on_each_member's_sign": {"agree": 4, "disagree": 0}, "on_each_pair's_order": {"agree": 3, "disagree": 0, "too_close_to_tell": 3}, "mean_difference": 0.425, "mean_absolute_difference_as_percent_of_the_mean_size": 2.1, "mean_absolute_difference_in_changes_between_members_as_percent_of_their_mean_size": 81.2}, "PBEsol against r²SCAN+rVV10": {"on_each_member's_sign": {"agree": 4, "disagree": 0}, "on_each_pair's_order": {"agree": 3, "disagree": 0, "too_close_to_tell": 3}, "mean_difference": 0.825, "mean_absolute_difference_as_percent_of_the_mean_size": 4.1, "mean_absolute_difference_in_changes_between_members_as_percent_of_their_mean_size": 18.8}, "LDA against r²SCAN+rVV10": {"on_each_member's_sign": {"agree": 4, "disagree": 0}, "on_each_pair's_order": {"agree": 1, "disagree": 0, "too_close_to_tell": 5}, "mean_difference": -0.3, "mean_absolute_difference_as_percent_of_the_mean_size": 1.5, "mean_absolute_difference_in_changes_between_members_as_percent_of_their_mean_size": 37.5}, "HSE06 against r²SCAN+rVV10": {"on_each_member's_sign": {"agree": 4, "disagree": 0}, "on_each_pair's_order": {"agree": 3, "disagree": 0, "too_close_to_tell": 3}, "mean_difference": -0.425, "mean_absolute_difference_as_percent_of_the_mean_size": 2.1, "mean_absolute_difference_in_changes_between_members_as_percent_of_their_mean_size": 56.3}}}]}